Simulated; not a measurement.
{"formula": "Na3Ni3AsO8", "space_group": "P-1", "property": "magnetic ground state among collinear orders", "method": {"name": "r²SCAN+U (U = 2.4 eV on Ni)", "program": "dft", "known_error": "On oxides and halides with a U in our tests, it told rightly whether a magnet has a net moment or is an antiferromagnet in 158 of 184, missed measured ordered moments by 0.3 μB on average, and gave an order to 10 of 11 that really have none. Its competing phases and elements may have used any of our builds. Put on one zero, their energies agreed within 0.13 meV per atom in nine of ten, but about one magnetic run in fifty ended in another state."}, "notes": ["The moments are spins alone, and a site's is that within a sphere whose radius is about 0.4 of its atom's shortest bond.", "A label such as Ni3 counts that element's sites, in the structure's order.", "In our tests on oxides of divalent Mn or Ni, the gap in r²SCAN with a U was mostly too narrow, by up to 1.8 eV."], "caution": "Some of these results are doubtful; see the notes after them.", "structure": {"cell": {"a": 5.832, "b": 5.864, "c": 6.342, "alpha": 91.05, "beta": 116.71, "gamma": 119.54}, "sites": [["Na", "1a", 0, 0, 0], ["Na", "1c", 0, 0.5, 0], ["Na", "1d", 0.5, 0, 0], ["Ni", "1b", 0, 0, 0.5], ["Ni", "1g", 0, 0.5, 0.5], ["Ni", "1h", 0.5, 0.5, 0.5], ["As", "1f", 0.5, 0, 0.5], ["O", "2i", 0.0289, 0.2606, 0.3203], ["O", "2i", 0.0675, 0.8031, 0.3083], ["O", "2i", 0.4489, 0.7482, 0.6811], ["O", "2i", 0.4903, 0.2196, 0.6972]], "relaxed_in": "r²SCAN+U (U = 2.4 eV on Ni)", "starting_structure": "a calculated one from the Alexandria database"}, "values": {"magnetic_order": "ferromagnetic", "kind_of_order_is_decided_in_this_method": false, "net_moment_μB_per_formula_unit": 4.0, "magnetisation_T": 0.29, "site_moments_μB": {"Ni3": 1.65, "Ni1": 1.04, "Ni2": 1.06, "O2": 0.03, "O1": -0.08, "O4": 0.11}, "list_of_orders": [{"order": "parallel spins", "energy_meV_per_magnetic_atom": 0}, {"order": "spins opposed in none of the Ni–Ni pairs at 2.89 Å, none at 2.95 Å, all at 5.63 Å and all at 5.68 Å", "energy_meV_per_magnetic_atom": 0.6}, {"order": "spins opposed in none of the Ni–Ni pairs at 2.89 Å, all at 2.95 Å, all at 5.63 Å and none at 5.68 Å", "energy_meV_per_magnetic_atom": 7.2}, {"order": "spins opposed in all of the Ni–Ni pairs at 2.89 Å, half at 2.95 Å, half at 5.63 Å and all at 5.68 Å", "energy_meV_per_magnetic_atom": 8.2}]}, "ground_state": {"method": "r²SCAN+U", "program": "dft", "energy_above_hull_meV_per_atom": 54}, "notes_on_the_results": {"notes": ["By their coarse meshes of k-points, the list's energies can be several meV off.", "The crystal's relaxation began in space group C2/m with 15 atoms in the primitive cell, and didn't keep that symmetry.", "The magnetic order is undecided, since an order that lay near or below parallel spins in rougher runs has no final run on this structure. The values are for the lowest that has one.", "This is the lowest state found from 13 collinear starts. The list's distances and energies, per Ni, are from rougher runs with fewer k-points, on the structure to which parallel spins first relaxed. With the two compared states relaxed and with the full k-points, the best other state (spins opposed in half of the pairs at 2.89 Å, 1/4 at 2.95 Å, 1/4 at 5.63 Å and half at 5.68 Å) lies 2.9 meV per Ni higher. The list leaves out further states, from +8.5 up.", "Parallel spins gain 19.7 meV per Ni by a distortion that changes the crystal's symmetry, to which an opposed order led.", "Another order, which lay 0.6 meV per Ni above parallel spins in the rougher runs, has no final run on this state's structure. So their lead may be smaller.", "The electrons with a U may settle in several states, and this is the lowest that a search found in this cell."]}}